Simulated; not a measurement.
{"series": "Ions by the loss of NMe2 from GeCl₃₋ₙ(NMe2)ₙ, in the gas", "what_changes": "the number of Cl ligands that NMe2 replaces, n", "about": "These values are gathered from the members' own records, and the series may have further members that aren't given here. A pair of members is compared in the methods that have both. The methods disagree on it if two put it in opposite orders, each by more than any stated margin, and it's otherwise too close to tell if one is within that margin. Signs are counted likewise. A percentage is null where the mean size is within the margin. Agreement between methods doesn't show that they're right.", "quantities": [{"quantity": "the threshold at 0 K of dissociative attachment, with the electron on what is lost, in eV", "methods_and_checks": ["A threshold is the least energy that an electron has to bring for the parts at rest, with no barrier or resonance calculated, and a negative one means that the step gives out energy. Single points in PySCF, in a triple-zeta basis with diffuse functions (quadruple zeta for CCSD(T)), on ωB97X-D3(BJ) structures, with a shared spin–orbit shift and, unless the value is vertical, zero-point energy. A member may never have been made. Each ion has the lowest form that any start reached. Other isomers weren't searched for, and may lie lower. Thresholds of attachment aren't checked against measurements."], "members": [{"member": "e⁻ + GeCl2(NMe2) → GeCl2 + NMe2⁻", "ωB97M-V": 0.68, "PBE0-D3(BJ)": 0.85, "r²SCAN-D4": 0.86, "B2GP-PLYP-D3(BJ)": 0.85, "CCSD(T)": 0.78}, {"member": "e⁻ + GeCl(NMe2)2 → GeCl(NMe2) + NMe2⁻", "ωB97M-V": 0.39, "PBE0-D3(BJ)": 0.52, "r²SCAN-D4": 0.5, "B2GP-PLYP-D3(BJ)": 0.49}, {"member": "e⁻ + Ge(NMe2)3 → Ge(NMe2)2 + NMe2⁻", "ωB97M-V": 0.53, "PBE0-D3(BJ)": 0.66, "r²SCAN-D4": 0.64, "B2GP-PLYP-D3(BJ)": 0.62}], "agreement": {"margin": 0.05, "all methods": {"on_each_member's_sign": {"agree": 3, "disagree": 0}, "on_each_pair's_order": {"agree": 3, "disagree": 0}}, "PBE0-D3(BJ) against ωB97M-V": {"on_each_member's_sign": {"agree": 3, "disagree": 0}, "on_each_pair's_order": {"agree": 3, "disagree": 0}, "mean_difference": 0.143, "mean_absolute_difference_as_percent_of_the_mean_size": 26.9, "mean_absolute_difference_in_changes_between_members_as_percent_of_their_mean_size": 13.8}, "r²SCAN-D4 against ωB97M-V": {"on_each_member's_sign": {"agree": 3, "disagree": 0}, "on_each_pair's_order": {"agree": 3, "disagree": 0}, "mean_difference": 0.133, "mean_absolute_difference_as_percent_of_the_mean_size": 25.0, "mean_absolute_difference_in_changes_between_members_as_percent_of_their_mean_size": 24.1}, "B2GP-PLYP-D3(BJ) against ωB97M-V": {"on_each_member's_sign": {"agree": 3, "disagree": 0}, "on_each_pair's_order": {"agree": 3, "disagree": 0}, "mean_difference": 0.12, "mean_absolute_difference_as_percent_of_the_mean_size": 22.5, "mean_absolute_difference_in_changes_between_members_as_percent_of_their_mean_size": 27.6}}}, {"quantity": "the threshold at 0 K of dissociative ionisation, in eV", "methods_and_checks": ["A threshold is the least energy that an electron has to bring for the parts at rest, with no barrier or resonance calculated, and a negative one means that the step gives out energy. Single points in PySCF, in a triple-zeta basis with diffuse functions (quadruple zeta for CCSD(T)), on ωB97X-D3(BJ) structures, with a shared spin–orbit shift and, unless the value is vertical, zero-point energy. A member may never have been made. Each ion has the lowest form that any start reached. Other isomers weren't searched for, and may lie lower. The check that follows covers only the members that are marked as within it. On 16 measured thresholds of dissociative ionisation (of halomethanes, three hydrides and three carbonyls), ωB97M-V is off by a mean of 0.25 eV (2.1%), which passes the limit of 3% that was set beforehand, as do its trends."], "members": [{"member": "e⁻ + GeCl2(NMe2) → GeCl2⁺ + NMe2 + 2 e⁻", "ωB97M-V": 11.28, "PBE0-D3(BJ)": 11.28, "r²SCAN-D4": 11.25, "B2GP-PLYP-D3(BJ)": 11.4, "CCSD(T)": 11.45}, {"member": "e⁻ + GeCl(NMe2)2 → GeCl(NMe2)⁺ + NMe2 + 2 e⁻", "ωB97M-V": 9.19, "PBE0-D3(BJ)": 9.17, "r²SCAN-D4": 9.12, "B2GP-PLYP-D3(BJ)": 9.36}, {"member": "e⁻ + Ge(NMe2)3 → Ge(NMe2)2⁺ + NMe2 + 2 e⁻", "ωB97M-V": 8.34, "PBE0-D3(BJ)": 8.26, "r²SCAN-D4": 8.15, "B2GP-PLYP-D3(BJ)": 8.4}], "agreement": {"margin": 0.05, "all methods": {"on_each_member's_sign": {"agree": 3, "disagree": 0}, "on_each_pair's_order": {"agree": 3, "disagree": 0}}, "PBE0-D3(BJ) against ωB97M-V": {"on_each_member's_sign": {"agree": 3, "disagree": 0}, "on_each_pair's_order": {"agree": 3, "disagree": 0}, "mean_difference": -0.0333, "mean_absolute_difference_as_percent_of_the_mean_size": 0.3, "mean_absolute_difference_in_changes_between_members_as_percent_of_their_mean_size": 2.7}, "r²SCAN-D4 against ωB97M-V": {"on_each_member's_sign": {"agree": 3, "disagree": 0}, "on_each_pair's_order": {"agree": 3, "disagree": 0}, "mean_difference": -0.0967, "mean_absolute_difference_as_percent_of_the_mean_size": 1.0, "mean_absolute_difference_in_changes_between_members_as_percent_of_their_mean_size": 5.4}, "B2GP-PLYP-D3(BJ) against ωB97M-V": {"on_each_member's_sign": {"agree": 3, "disagree": 0}, "on_each_pair's_order": {"agree": 3, "disagree": 0}, "mean_difference": 0.117, "mean_absolute_difference_as_percent_of_the_mean_size": 1.2, "mean_absolute_difference_in_changes_between_members_as_percent_of_their_mean_size": 3.7}}}, {"quantity": "the threshold at 0 K of dissociative attachment, with the electron on what remains, in eV", "methods_and_checks": ["A threshold is the least energy that an electron has to bring for the parts at rest, with no barrier or resonance calculated, and a negative one means that the step gives out energy. Single points in PySCF, in a triple-zeta basis with diffuse functions (quadruple zeta for CCSD(T)), on ωB97X-D3(BJ) structures, with a shared spin–orbit shift and, unless the value is vertical, zero-point energy. A member may never have been made. Each ion has the lowest form that any start reached. Other isomers weren't searched for, and may lie lower. Thresholds of attachment aren't checked against measurements."], "members": [{"member": "e⁻ + GeCl2(NMe2) → GeCl2⁻ + NMe2", "ωB97M-V": -0.27, "PBE0-D3(BJ)": -0.23, "r²SCAN-D4": -0.26, "B2GP-PLYP-D3(BJ)": -0.11, "CCSD(T)": -0.14}, {"member": "e⁻ + GeCl(NMe2)2 → GeCl(NMe2)⁻ + NMe2", "ωB97M-V": 0.31, "PBE0-D3(BJ)": 0.34, "r²SCAN-D4": 0.28, "B2GP-PLYP-D3(BJ)": 0.46}, {"member": "e⁻ + Ge(NMe2)3 → Ge(NMe2)2⁻ + NMe2", "ωB97M-V": 0.97, "PBE0-D3(BJ)": 0.94, "r²SCAN-D4": 0.86, "B2GP-PLYP-D3(BJ)": 1.08}], "agreement": {"margin": 0.05, "all methods": {"on_each_member's_sign": {"agree": 3, "disagree": 0}, "on_each_pair's_order": {"agree": 3, "disagree": 0}}, "PBE0-D3(BJ) against ωB97M-V": {"on_each_member's_sign": {"agree": 3, "disagree": 0}, "on_each_pair's_order": {"agree": 3, "disagree": 0}, "mean_difference": 0.0133, "mean_absolute_difference_as_percent_of_the_mean_size": 6.5, "mean_absolute_difference_in_changes_between_members_as_percent_of_their_mean_size": 5.6}, "r²SCAN-D4 against ωB97M-V": {"on_each_member's_sign": {"agree": 3, "disagree": 0}, "on_each_pair's_order": {"agree": 3, "disagree": 0}, "mean_difference": -0.0433, "mean_absolute_difference_as_percent_of_the_mean_size": 9.7, "mean_absolute_difference_in_changes_between_members_as_percent_of_their_mean_size": 9.7}, "B2GP-PLYP-D3(BJ) against ωB97M-V": {"on_each_member's_sign": {"agree": 3, "disagree": 0}, "on_each_pair's_order": {"agree": 3, "disagree": 0}, "mean_difference": 0.14, "mean_absolute_difference_as_percent_of_the_mean_size": 27.1, "mean_absolute_difference_in_changes_between_members_as_percent_of_their_mean_size": 4.0}}}]}